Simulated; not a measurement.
{"conductor": "Mo (bcc)", "boundary": "Σ13 (510)[001] symmetric tilt boundary", "disorientation_deg": 22.6, "guest": "O", "series": ["The resistance that guests add to the Σ13 (510)[001] symmetric tilt boundary of Mo (bcc)", "The resistance that O adds to conductors' grain boundaries"], "method": "Landauer transmission at zero bias between two semi-infinite perfect crystals, from plane-wave PAW DFT in our DFT code, in r²SCAN, PBEsol and LAK (the meta-GGA of Lebeda, Aschebrock and Kümmel), all on one structure. The junction's potential comes from a slab of 81 atoms, with about 15 Å or more of each crystal, k-points that span 38 Å or more, a Gaussian smearing of 0.1 eV and no search for lower electronic states. Each crystal's potential comes from a bulk run of its own. The plane waves fade out smoothly around 540 eV in r²SCAN, 510 eV in PBEsol and 570 eV in LAK. The conductance per area, G, is averaged over the electrons' energies at 300 K, with the atoms at rest, and is summed over 1,221 inequivalent k-points in r²SCAN, which the program refined. With G₁ and G₂ the perfect crystals' ballistic conductances, the specific resistance is 1/G − (1/G₁ + 1/G₂)/2, a formula that takes the arriving electrons' directions to be randomised. 1 fΩ m² is 10⁻¹⁵ Ω m². Those sizes and methods are of the cell with 3.95 guests per nm². The clean boundary has the same cutoffs, in its own repeat.", "structure_found_by": "The clean boundary is flat, ordered and at 0 K. 3,068 trials on interatomic potentials, ranked by the learned potential PET-MAD, proposed its forms. r²SCAN relaxed the best in a periodic bicrystal, whose boundaries are about 13 Å apart, and this is the lowest that ended soundly, or the simplest that ties with it. It was then set between two perfect crystals at r²SCAN's lattice, which were held at the offset of that bicrystal's grains, and r²SCAN relaxed the 20 Å between them again, in a slab with about 7 Å or more of each. At 1.32 guests per nm², a learned potential proposed the guest's sites, r²SCAN relaxed 20 of them, and the lowest sound one was taken. Each denser cell starts from that site in a smaller repeat, with no new search, so it needn't be the lowest form at its coverage, and whether it would form wasn't calculated. Every cell was relaxed as a bicrystal with guests at one of its two boundaries, whose grains could part and slide, and then between perfect crystals as the clean one was. The guests are an ordered array, and not a random one. The dilute guest had no moment over 0.1 μB, so no cell has spin.", "tests": "On 15 ordered grain boundaries in 11 conductors, 25 Å of each crystal in the slab changed the resistance by at most 0.5%. Relaxing a region about 10 Å thicker around each of those boundaries changed its resistance by at most 2%. As a second code, SIESTA with TBtrans repeated 200 of our smaller ordered boundaries in PBEsol, on the same structures and by the same formula. Of those, 95 had a guest, and 183 were drawn at random. It gave no result on 2 more. Our DFT code's whole resistance differed from SIESTA's by a median 1.3%, and by at most 20%. In seven null tests, in which the guest was the host's own atom in a shaken supercell, the resistance came within 1.5% of the clean boundary's, and our margin for a real change is twice that. Without the refined run, what the guests add in the main method moved by a median 0.2% of the clean boundary's resistance, and by at most 3%, in 51 cells of 19 cases. A null test at copper's coherent twin was then 3.6% off, so without that run the margin is 7% at a boundary that reflects under a tenth.", "lab_check": "We found no usable measurement of what a known amount of an impurity adds to a boundary's resistance. On elemental metals' clean boundaries this method missed its lab check, as in earlier studies, since real polycrystals resisted up to several times as much.", "the_dilute_site": {"about": "In r²SCAN, PBEsol and RPBE, on r²SCAN's structures, scaled to each method's lattice, at a fixed length and at 0 K. A negative energy favours the boundary over the guest's lowest site in the bulk. In 20 tests, twice the area moved such an energy by about 0.04 eV on average (3 to 6% of the mean size), and by 0.2 eV at most. The lab check above isn't of these energies.", "sort": "an added atom", "distance_from_the_boundary's_plane_A": 0.86, "segregation_energy_eV": {"r²SCAN": -2.62, "PBEsol": -2.52, "RPBE": -2.42}}, "by_coverage": [{"guests_per_nm2": 1.32, "guests'_spacing_along_their_rows_and_between_those_A": [9.3, 8.1], "doubts": ["Some of these results are doubtful; see the notes after them."], "results": {"r²SCAN": {"specific_resistance_fOhm_m2": 0.703, "conductance_per_fOhm_m2": 0.6608, "perfect_crystal's_ballistic_conductance_per_fOhm_m2": 1.23, "percent_of_channels_reflected": 46.4, "program's_estimate_of_the_k_sum's_error_in_the_conductance_percent": 0.8}, "PBEsol": {"specific_resistance_fOhm_m2": 0.677, "conductance_per_fOhm_m2": 0.6832, "perfect_crystal's_ballistic_conductance_per_fOhm_m2": 1.27, "percent_of_channels_reflected": 46.2, "program's_estimate_of_the_k_sum's_error_in_the_conductance_percent": 0.8}, "LAK": {"specific_resistance_fOhm_m2": 0.736, "conductance_per_fOhm_m2": 0.6348, "perfect_crystal's_ballistic_conductance_per_fOhm_m2": 1.19, "percent_of_channels_reflected": 46.7, "program's_estimate_of_the_k_sum's_error_in_the_conductance_percent": 0.8}}, "clean_boundary's_specific_resistance_fOhm_m2": {"r²SCAN": 0.588, "PBEsol": 0.56, "LAK": 0.625}, "added_resistance_fOhm_m2": {"r²SCAN": 0.115, "PBEsol": 0.117, "LAK": 0.111}, "added_as_percent_of_the_clean": {"r²SCAN": 20, "PBEsol": 21, "LAK": 18}, "agreement": "All 3 methods with a value have it raise the resistance, by 18% to 21%.", "in_r²SCAN": {"guest's_neighbours_within_1.25_times_its_shortest_bonds_A": {"Mo": [1.99, 2.0, 2.08, 2.08]}, "widening_over_the_clean_boundary_A": 0.08, "grains'_slide_from_the_start_A": 0.09, "largest_change_in_a_distance_under_3.5_A_from_the_start_A": 0.03, "guest's_Bader_charge_e": -1.22}, "notes_on_the_results": {"doubts": ["In r²SCAN and PBEsol and LAK this cell or the clean one lacks the second, refined self-consistent run, so their difference is less sure."]}}, {"guests_per_nm2": 3.95, "guests'_spacing_along_their_rows_and_between_those_A": [3.2, 8.0], "doubts": ["Some of these results are doubtful; see the notes after them."], "results": {"r²SCAN": {"specific_resistance_fOhm_m2": 1.03, "conductance_per_fOhm_m2": 0.5434, "perfect_crystal's_ballistic_conductance_per_fOhm_m2": 1.24, "percent_of_channels_reflected": 56.0, "program's_estimate_of_the_k_sum's_error_in_the_conductance_percent": 0.9}, "PBEsol": {"specific_resistance_fOhm_m2": 0.968, "conductance_per_fOhm_m2": 0.5699, "perfect_crystal's_ballistic_conductance_per_fOhm_m2": 1.27, "percent_of_channels_reflected": 55.2, "program's_estimate_of_the_k_sum's_error_in_the_conductance_percent": 0.9}, "LAK": {"specific_resistance_fOhm_m2": 1.11, "conductance_per_fOhm_m2": 0.5137, "perfect_crystal's_ballistic_conductance_per_fOhm_m2": 1.19, "percent_of_channels_reflected": 57.0, "program's_estimate_of_the_k_sum's_error_in_the_conductance_percent": 0.9}}, "clean_boundary's_specific_resistance_fOhm_m2": {"r²SCAN": 0.588, "PBEsol": 0.56, "LAK": 0.625}, "added_resistance_fOhm_m2": {"r²SCAN": 0.443, "PBEsol": 0.408, "LAK": 0.485}, "added_as_percent_of_the_clean": {"r²SCAN": 75, "PBEsol": 73, "LAK": 78}, "agreement": "All 3 methods with a value have it raise the resistance, by 73% to 78%.", "in_r²SCAN": {"guest's_neighbours_within_1.25_times_its_shortest_bonds_A": {"Mo": [2.02, 2.03, 2.17, 2.17, 2.4]}, "widening_over_the_clean_boundary_A": 0.16, "grains'_slide_from_the_start_A": 0.4, "largest_change_in_a_distance_under_3.5_A_from_the_start_A": 0.24, "guest's_Bader_charge_e": -1.23}, "notes_on_the_results": {"doubts": ["From its start at the searched site the grains slid by 0.4 Å, and neighbours' distances changed by up to 0.2 Å. So the boundary has changed its form, and the added resistance includes that.", "In r²SCAN and PBEsol and LAK this cell or the clean one lacks the second, refined self-consistent run, so their difference is less sure."]}}], "the_boundary": {"about": "In r²SCAN, for the clean boundary in the periodic bicrystal. A bond joins atoms within 3.8 Å. An atom is disturbed if its neighbours lie, as a root mean square, over a tenth of the shortest bond from their places in either grain.", "lattice_constants_A": [3.151, 3.151, 3.151], "energy_J_m2": 1.951, "excess_volume_A3_per_A2": 0.21, "repeat's_area_A2": 25.3, "the_boundary's_plane_is": "a mirror", "disturbed_atoms_per_nm2": 23.7, "net_bonds_missing_per_nm2": 11.9, "shortest_distances_A": {"bicrystal": {"Mo–Mo": 2.54}, "bulk": {"Mo–Mo": 2.73}}}, "structure_at_3.95_guests_per_nm2": {"guest's_place_among_the_atoms_between_counted_from_0": 15, "repeat_in_the_plane_A": [[3.1508, 0.0, 0.0], [-1.5754, 8.0329, 0.0]], "lower_crystal": {"fills_the_heights_below_A": 3.192, "vectors_A": [[3.1508, 0.0, 0.0], [1.5754, 8.0329, 0.0], [0.0, -3.0896, 0.6179]], "atoms_A": [["Mo", 1.574, 0.0, 6.591]]}, "atoms_between_A": [["Mo", -0.001, 7.415, 3.507], ["Mo", -0.001, 4.324, 4.117], ["Mo", -0.001, 1.237, 4.745], ["Mo", 1.574, 6.177, 5.353], ["Mo", 1.574, 3.081, 5.971], ["Mo", 1.574, 0.003, 6.6], ["Mo", -0.001, 4.938, 7.194], ["Mo", -0.001, 1.849, 7.866], ["Mo", 1.574, 6.808, 8.427], ["Mo", 1.574, 3.65, 9.019], ["Mo", 1.574, 0.569, 9.715], ["Mo", -0.001, 5.609, 10.186], ["Mo", -0.001, 2.318, 11.032], ["Mo", 1.574, 7.462, 11.706], ["Mo", 1.574, 4.465, 11.829], ["O", 1.574, 2.562, 12.506], ["Mo", -0.001, 5.882, 13.304], ["Mo", 1.574, 0.902, 13.679], ["Mo", 1.574, 3.89, 14.504], ["Mo", 1.574, 7.08, 15.004], ["Mo", -0.001, 2.041, 15.632], ["Mo", -0.001, 5.143, 16.263], ["Mo", 1.574, 0.214, 16.86], ["Mo", 1.574, 3.298, 17.515], ["Mo", 1.574, 6.402, 18.096], ["Mo", -0.001, 1.455, 18.719], ["Mo", -0.001, 4.547, 19.343], ["Mo", -0.001, 7.633, 19.956], ["Mo", 1.574, 2.687, 20.585], ["Mo", 1.574, 5.776, 21.198], ["Mo", -0.001, 0.835, 21.816], ["Mo", -0.001, 3.926, 22.437], ["Mo", -0.001, 7.017, 23.048]], "upper_crystal": {"fills_the_heights_above_A": 23.361, "vectors_A": [[-3.1508, 0.0, 0.0], [-1.5754, -8.0329, 0.0], [0.0, 3.0896, 0.6179]], "atoms_A": [["Mo", 1.574, -0.394, 19.962]]}}, "run_times": ["r²SCAN relaxation between two leads, in our DFT code (54 atoms): 13 s on one H200.", "r²SCAN relaxation of a bicrystal and its third vector, in our DFT code, 2 runs (126 to 127 atoms): 64 to 200 s each on 32 vCPUs (AMD EPYC, Intel Xeon).", "r²SCAN relaxation between two leads, in our DFT code, 2 runs (55 to 163 atoms): 127 to 576 s each on 32 vCPUs (Intel Xeon).", "r²SCAN transmission in our DFT code, in which at least one calculation stopped for want of memory (241 atoms): 1,312 s on 32 vCPUs (AMD EPYC 9755).", "r²SCAN transmission in our DFT code (241 atoms): 365 s on one H100.", "PBEsol transmission in our DFT code, in which at least one calculation stopped for want of memory (241 atoms): 1,065 s on 32 vCPUs (AMD EPYC 9755).", "PBEsol transmission in our DFT code (241 atoms): 349 s on one H100.", "LAK transmission in our DFT code, in which at least one calculation stopped for want of memory: 1,347 s on 32 vCPUs (AMD EPYC 9755).", "LAK transmission in our DFT code (241 atoms): 457 s on one H100.", "r²SCAN transmission in our DFT code, 2 runs (80 to 81 atoms): 378 to 1,103 s each on 32 vCPUs (AMD EPYC).", "PBEsol transmission in our DFT code, 2 runs (80 to 81 atoms): 377 to 1,596 s each on 32 vCPUs (AMD EPYC, AMD EPYC 9755).", "LAK transmission in our DFT code, 2 runs (80 to 81 atoms): 962 to 2,472 s each on 32 vCPUs (AMD EPYC 9755).", "r²SCAN relaxation of a bicrystal and its third vector, in our DFT code, 2 runs (42 to 43 atoms): 71 to 225 s each on 16 vCPUs (Intel Xeon)."]}